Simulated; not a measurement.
{"formula": "LaSc2", "space_group": "C2/m", "property": "electric field gradients and quadrupole couplings", "method": {"name": "r²SCAN", "program": "dft", "known_error": "In our tests on 74 crystals, none a known magnet or with a U, 83 quadrupole couplings lay typically 10% from the measured ones, but small ones can be far off, and in four salts with nearly degenerate d orbitals Fe's Mössbauer splittings were mostly 1.6 to 3 times too large."}, "notes": ["The gradients are for atoms at rest. Vzz is the tensor's principal value of largest size. A coupling is the size of eQVzz/h, for the isotope's tabulated quadrupole moment Q (Stone, IAEA, INDC(NDS)-0833, 2021). A site's number counts its element's sites in the structure's order.", "The gradients are those of the magnetic state, whose order, uneven filling of the orbitals or slight distortion can give a site a gradient or an asymmetry that the structure's symmetry forbids. Where it makes a site's atoms differ, the largest is given. An NQR line leaves out the hyperfine field of that order, which would split it."], "caution": "Some of these results are doubtful; see the notes after them.", "structure": {"cell": {"a": 12.598, "b": 3.53, "c": 8.031, "beta": 102.89}, "sites": [["La", "4i", 0.0186, 0, 0.2953], ["Sc", "4i", 0.2927, 0, 0.3557], ["Sc", "4i", 0.3481, 0, 0.9725]], "relaxed_in": "r²SCAN", "starting_structure": "a calculated one from the Alexandria database"}, "values": {"sites": {"La": {"Vzz_1e21_V_per_m2": -7.72, "asymmetry": 0.53, "isotope": "139La", "quadrupole_coupling_size_MHz": 38.4, "highest_NQR_line_MHz": 8.0}, "Sc1": {"Vzz_1e21_V_per_m2": 3.11, "asymmetry": 0.32, "Vzz_axis": "at 58° to its shortest bond (to Sc)", "isotope": "45Sc", "quadrupole_coupling_size_MHz": 16.6, "highest_NQR_line_MHz": 3.51}, "Sc2": {"Vzz_1e21_V_per_m2": -1.45, "asymmetry": 0.49, "Vzz_axis": "along b", "isotope": "45Sc", "quadrupole_coupling_size_MHz": 7.72, "highest_NQR_line_MHz": 1.61}}}, "ground_state": {"method": "r²SCAN", "program": "dft", "energy_above_hull_meV_per_atom": 76, "magnetic_order": "antiferromagnetic", "kind_of_order_is_decided_in_this_method": false}, "notes_on_the_results": {"notes": ["At La, a coarser mesh of k-points may change the gradient by up to a quarter, or by 0.04 × 10²¹ V/m² where it is small.", "The remaining notes are on the crystal's structure and ground state.", "The magnetic order is undecided, since the lowest states are too close to rank with confidence. DFT often gives a metal weak moments that the real one lacks, so this one's may not be real."]}, "run_times": {"this_property": ["r²SCAN single point with electric field gradients, 2 runs (12 atoms, spin-polarised): 37 s (240 k-points) and 75 s (540 k-points) on 16 vCPUs (AMD EPYC)."]}}